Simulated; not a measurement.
{"formula": "YPt4Sn12", "space_group": "Im-3", "property": "electric field gradients and quadrupole couplings", "method": {"name": "r²SCAN", "program": "dft", "known_error": "These runs use's own PAW data, which differ from the ground state's."}, "notes": ["The gradients are for atoms at rest. Vzz is the tensor's principal value of largest size.", "Spin–orbit coupling is left out, which can move the gradients at and beside Pt and Sn. In our tests it moved some heavy elements' by next to nothing, and Bi's in Bi₂Se₃ by over half.", "We haven't compared a gradient at Pt with measurement, so the known error doesn't cover it.", "The remaining notes are on the crystal's structure and ground state.", "r²SCAN puts grey tin, the reference for Sn, about 0.1 eV per atom too far below white tin, the metal (against the real difference in Mehl et al., arXiv:2010.07168). So a metal's formation energy can be about 0.1 eV too high for each Sn atom, as our fit to measured intermetallics also finds, with a wide scatter. That changes its energy above the hull only where elemental Sn is a competing phase."], "caution": "Some of these results are doubtful; see the notes after them.", "values": {"sites": {"Y": {"Vzz_1e21_V_per_m2": 0.0}, "Pt": {"Vzz_1e21_V_per_m2": 8.56, "asymmetry": 0.0, "Vzz_axis": "along ⟨111⟩"}, "Sn": {"Vzz_1e21_V_per_m2": -10.4, "asymmetry": 0.63}}}, "structure": {"cell": {"a": 9.438}, "sites": [["Y", "2a", 0, 0, 0], ["Pt", "8c", 0.25, 0.25, 0.25], ["Sn", "24g", 0, 0.1574, 0.3426]], "relaxed_in": "r²SCAN", "starting_structure": "a calculated one from the Alexandria database"}, "ground_state": {"method": "r²SCAN", "program": "dft", "energy_above_hull_meV_per_atom": 65, "magnetic_order": "none"}, "notes_on_the_results": {"notes": ["At Pt, a coarser mesh of k-points changes the gradient by 5%.", "Among the atoms of Pt, Vzz lies along 4 different directions.", "By Löwdin's projections in the DFT code, Pt's d orbitals hold 9.05 electrons, and dxy + dx²−y² − (dxz + dyz)/2 − dz² is −0.05, with z along the axis of Vzz. These counts move charge from anions to cations, so they compare only between sites with like neighbours, and to about 0.03 electron. A positive imbalance makes Vzz more positive, but uneven p orbitals, which aren't counted, often outweigh it.", "The gradient at Pt is what is left of large parts that cancel.", "At Sn, a coarser mesh of k-points may change the gradient by up to a quarter, or by 0.04 × 10²¹ V/m² where it is small."]}, "run_times": {"this_property": ["r²SCAN single point with electric field gradients (17 atoms, 8×8×8 k-mesh): 92 s on 4 vCPUs (Intel Xeon).", "r²SCAN single point with electric field gradients on a coarser k-mesh as a check (17 atoms, 6×6×6 k-mesh): 29 s on 4 vCPUs (Intel Xeon).", "r²SCAN single point (17 atoms, 6×6×6 k-mesh): 61 s on 4 vCPUs (Intel Xeon).", "Together these used 12 vCPU-minutes."]}}